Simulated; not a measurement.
{"material": "amorphous Mg₀.₇Y₀.₃O₁.₁₅ on Si", "family": "amorphous insulators on silicon, germanium and other cubic channels", "design": {"channel": "Si", "host": "Mg", "guest": "Y", "share": 0.3, "nitrogen": 0}, "what": "one periodic stack of amorphous Mg₀.₇Y₀.₃O₁.₁₅ and Si(001), with two interfaces", "formula": "Mg42Y18O85Si88", "method": "A stack is periodic, with two abrupt interfaces on Si(001), and has no native oxide, interlayer, hydrogen or fixed charge. The insulator has just enough extra anions to take the electrons of the faces' cut bonds. The insulator was melted and quenched between the faces by the learned potential PET-MAD, with every mass set to 25 u, under restraints that keep the channel whole, its back bonds free of anions, the anions apart and the film unpolarised. Then r²SCAN relaxed it for up to about eight steps at one k-point, with the channel's inner planes held, and lined up the two sides by the potentials at their atoms. The insulator's edges are medians over 6 cells of the glass alone, which PET-MAD quenched and r²SCAN relaxed. They are from PBE0 with 1/ε∞ of exact exchange, in one snapshot of PET-MAD's zero-point and 300 K vibrations. The channel's edges are HSE06's at r²SCAN's lattice, with the valence edge raised as spin–orbit coupling raises r²SCAN's. The code is our DFT code, but for the channel's lattice and spin–orbit shift and the glass's ε∞, which are VASP's.", "check_against_measurements": {"summary": "This method failed its check, against internal photoemission from one group on 12 channels and photoemission from seven groups on silicon. Between channels, a change in the insulator's conduction edge over the channel's valence edge was 0.68 eV off (root mean square), where 0.5 was allowed and predicting no change gives 0.70. A change of insulator was 0.69 eV off for electrons, against 0.64, and 0.87 for holes, against 0.92. Without silica, both were about twice as far off as predicting no change. Against internal photoemission, the conduction edges of insulators other than silica lay 0.5 eV too low on silicon, on average, and 0.5 eV too high on germanium. Barriers for holes were 0.7 eV too high on average, and Al₂O₃'s and HfO₂'s on silicon 0.9 to 2.3 eV too high. Nine of the alloy channels weren't compared, SiGe among them. The channel's gap, which the barrier for electrons subtracts, is unchecked, as are the density, the permittivity and the bonds.", "properties": {}}, "caveats": ["The potential feels no long-range field, and it sets where the ions near the interface end up, and so the interface's dipole. Melting eight pairs again in r²SCAN moved their mean barriers by up to 0.7 eV, and the standard errors leave that out.", "A stack has a gap if r²SCAN gives it over 0.3 eV at its one k-point. The others are averaged in, and the mean is unsound if they are the majority.", "By our own rule, a cell is partly crystallised if its cations' strongest Bragg peak is over half a perfect crystal's. Glassy ones have 0.15 to 0.4 of it, and some lie between.", "The hybrid's gaps of these glasses can miss those of real films by about 2 eV either way. Silica's is 9.9 eV against a measured 8.9 (Afanas'ev and Stesmans, 2000)."], "against_photoemission": "This very pair wasn't compared. In the check's MgO on Si, the insulator's conduction edge over the channel's valence edge is 0.80 eV below one group's measured value, and the barrier for holes is 0.31 eV above what follows from that group's gap of the insulator. This design may miss by another amount.", "this_stack": {"electron_barrier_ev": 1.34, "hole_barrier_ev": 3.218, "r2scan_gap_at_one_k_point_ev": 1.178}, "mean_of_all_stacks": {"electron_barrier_ev": 1.595, "hole_barrier_ev": 2.962, "percent_with_a_gap": 100.0}, "partly_crystallised": false, "strongest_bragg_peak_of_the_cations": 0.269, "mean_atom_of_the_channel_faces": {"bonds_to_insulator_anions": 2.0, "bonds_to_insulator_cations": 0.125, "bonds_along_the_face": 0.0, "share_with_under_four_bonds": 0.0}, "largest_force_left_ev_angstrom": 0.064, "quench_ps": 14.4, "structure_from_learned_potential": {"lattice_angstrom": [[10.88, 0.0, 0.0], [0.0, 10.88, 0.0], [0.0, 0.0, 31.875]], "sites_fractional": [["Si", 0.9773, 0.9792, 0.4303], ["Si", 0.2619, 0.278, 0.4303], ["Si", 0.9808, 0.4848, 0.4257], ["Si", 0.2693, 0.7797, 0.4268], ["Si", 0.4793, 0.9785, 0.4199], ["Si", 0.7644, 0.2732, 0.4266], ["Si", 0.4841, 0.4727, 0.4314], ["Si", 0.7578, 0.7803, 0.4312], ["Si", 0.1255, 0.3792, 0.3841], ["Si", 0.3661, 0.1306, 0.3856], ["Si", 0.1191, 0.8757, 0.3845], ["Si", 0.3781, 0.6247, 0.389], ["Si", 0.6204, 0.3752, 0.3841], ["Si", 0.8776, 0.1278, 0.3864], ["Si", 0.624, 0.8706, 0.3811], ["Si", 0.8719, 0.6358, 0.3879], ["Si", 0.002, 0.2504, 0.342], ["Si", 0.2452, 0.0027, 0.342], ["Si", 0.9992, 0.7484, 0.3417], ["Si", 0.2524, 0.5049, 0.3428], ["Si", 0.4981, 0.2476, 0.3417], ["Si", 0.7516, 0.0029, 0.3419], ["Si", 0.4976, 0.7437, 0.3414], ["Si", 0.7494, 0.5048, 0.3432], ["Si", 0.125, 0.125, 0.2987], ["Si", 0.375, 0.375, 0.2987], ["Si", 0.125, 0.625, 0.2987], ["Si", 0.375, 0.875, 0.2987], ["Si", 0.625, 0.125, 0.2987], ["Si", 0.875, 0.375, 0.2987], ["Si", 0.625, 0.625, 0.2987], ["Si", 0.875, 0.875, 0.2987], ["Si", 0.0, 0.0, 0.256], ["Si", 0.25, 0.25, 0.256], ["Si", 0.0, 0.5, 0.256], ["Si", 0.25, 0.75, 0.256], ["Si", 0.5, 0.0, 0.256], ["Si", 0.75, 0.25, 0.256], ["Si", 0.5, 0.5, 0.256], ["Si", 0.75, 0.75, 0.256], ["Si", 0.125, 0.375, 0.2133], ["Si", 0.375, 0.125, 0.2133], ["Si", 0.125, 0.875, 0.2133], ["Si", 0.375, 0.625, 0.2133], ["Si", 0.625, 0.375, 0.2133], ["Si", 0.875, 0.125, 0.2133], ["Si", 0.625, 0.875, 0.2133], ["Si", 0.875, 0.625, 0.2133], ["Si", 0.0, 0.25, 0.1707], ["Si", 0.25, 0.0, 0.1707], ["Si", 0.0, 0.75, 0.1707], ["Si", 0.25, 0.5, 0.1707], ["Si", 0.5, 0.25, 0.1707], ["Si", 0.75, 0.0, 0.1707], ["Si", 0.5, 0.75, 0.1707], ["Si", 0.75, 0.5, 0.1707], ["Si", 0.125, 0.125, 0.128], ["Si", 0.375, 0.375, 0.128], ["Si", 0.125, 0.625, 0.128], ["Si", 0.375, 0.875, 0.128], ["Si", 0.625, 0.125, 0.128], ["Si", 0.875, 0.375, 0.128], ["Si", 0.625, 0.625, 0.128], ["Si", 0.875, 0.875, 0.128], ["Si", 0.9981, 0.0019, 0.0855], ["Si", 0.25, 0.2527, 0.0854], ["Si", 0.0036, 0.4997, 0.0829], ["Si", 0.2511, 0.749, 0.0849], ["Si", 0.505, 0.9968, 0.085], ["Si", 0.752, 0.2488, 0.0841], ["Si", 0.5022, 0.4988, 0.0868], ["Si", 0.7573, 0.7471, 0.0845], ["Si", 0.1324, 0.3794, 0.0391], ["Si", 0.3797, 0.1265, 0.0452], ["Si", 0.1279, 0.8794, 0.0442], ["Si", 0.3854, 0.627, 0.0438], ["Si", 0.6288, 0.3798, 0.0434], ["Si", 0.88, 0.1288, 0.04], ["Si", 0.6378, 0.8775, 0.0422], ["Si", 0.8867, 0.6285, 0.0385], ["Si", 0.0304, 0.2295, 0.9978], ["Si", 0.2401, 0.021, 0.0039], ["Si", 0.9944, 0.7792, 0.9967], ["Si", 0.2866, 0.4865, 0.9994], ["Si", 0.487, 0.2643, 0.0032], ["Si", 0.7781, 0.9821, 0.9972], ["Si", 0.5342, 0.7304, 0.003], ["Si", 0.7396, 0.5194, 0.9994], ["O", 0.6953, 0.527, 0.8427], ["O", 0.2631, 0.2546, 0.8933], ["O", 0.5523, 0.2188, 0.9605], ["Mg", 0.1069, 0.7908, 0.6951], ["Mg", 0.8261, 0.4121, 0.5812], ["O", 0.4449, 0.2159, 0.5383], ["Y", 0.3732, 0.9583, 0.753], ["O", 0.2782, 0.8505, 0.7023], ["O", 0.8415, 0.9094, 0.4439], ["Mg", 0.1404, 0.8779, 0.5104], ["O", 0.2102, 0.2687, 0.5697], ["O", 0.7264, 0.2272, 0.4736], ["O", 0.1213, 0.5941, 0.6989], ["O", 0.4746, 0.7876, 0.9615], ["O", 0.2318, 0.7845, 0.8925], ["O", 0.4315, 0.418, 0.7209], ["O", 0.0097, 0.7722, 0.6368], ["Mg", 0.6268, 0.3682, 0.9352], ["Mg", 0.7684, 0.6895, 0.8522], ["Y", 0.3955, 0.164, 0.8536], ["Mg", 0.8757, 0.3404, 0.9128], ["Mg", 0.8902, 0.396, 0.5005], ["O", 0.3114, 0.1492, 0.7277], ["O", 0.7208, 0.2687, 0.8962], ["O", 0.5631, 0.7043, 0.5598], ["O", 0.0151, 0.5033, 0.6028], ["Mg", 0.4046, 0.607, 0.5676], ["O", 0.3817, 0.3683, 0.9858], ["Y", 0.8685, 0.2006, 0.6866], ["Mg", 0.1723, 0.1807, 0.7747], ["Mg", 0.3434, 0.3871, 0.9214], ["Mg", 0.7888, 0.7161, 0.7407], ["O", 0.5015, 0.4079, 0.8952], ["Y", 0.8195, 0.1273, 0.5747], ["O", 0.0002, 0.1971, 0.633], ["Mg", 0.1635, 0.9103, 0.9259], ["Mg", 0.4441, 0.2466, 0.6983], ["Y", 0.0639, 0.4213, 0.7323], ["Y", 0.64, 0.9345, 0.8221], ["Y", 0.4464, 0.0323, 0.5215], ["Y", 0.8688, 0.9253, 0.8974], ["O", 0.777, 0.4513, 0.9557], ["Y", 0.3628, 0.8847, 0.6415], ["Mg", 0.0845, 0.6827, 0.8938], ["Y", 0.6527, 0.6563, 0.6209], ["Mg", 0.572, 0.0826, 0.6299], ["O", 0.9854, 0.9962, 0.5686], ["Mg", 0.135, 0.614, 0.5037], ["O", 0.8841, 0.8783, 0.9847], ["O", 0.5505, 0.4946, 0.4754], ["O", 0.497, 0.2907, 0.8125], ["O", 0.7757, 0.8133, 0.5993], ["Mg", 0.5695, 0.662, 0.7842], ["O", 0.0542, 0.7609, 0.9502], ["O", 0.3706, 0.3771, 0.4431], ["Mg", 0.0921, 0.3417, 0.6075], ["Mg", 0.9717, 0.9867, 0.7448], ["O", 0.2708, 0.5406, 0.9512], ["O", 0.1983, 0.3612, 0.7846], ["O", 0.6902, 0.2813, 0.5841], ["Mg", 0.5231, 0.552, 0.8623], ["Y", 0.6551, 0.4471, 0.6969], ["O", 0.9401, 0.7491, 0.8623], ["O", 0.4593, 0.7012, 0.8835], ["O", 0.0728, 0.7404, 0.5441], ["O", 0.5199, 0.5166, 0.6484], ["O", 0.9664, 0.5106, 0.7868], ["O", 0.0234, 0.0785, 0.7955], ["O", 0.6323, 0.622, 0.9879], ["Mg", 0.0951, 0.199, 0.9013], ["Mg", 0.8913, 0.1801, 0.8261], ["O", 0.483, 0.4484, 0.5593], ["O", 0.7408, 0.0176, 0.9495], ["O", 0.7292, 0.764, 0.7961], ["O", 0.5089, 0.9781, 0.6799], ["O", 0.2455, 0.0429, 0.6274], ["Mg", 0.6401, 0.1195, 0.9149], ["O", 0.5509, 0.0288, 0.461], ["O", 0.0404, 0.0049, 0.4754], ["O", 0.1343, 0.1222, 0.9892], ["Mg", 0.5423, 0.3637, 0.6079], ["O", 0.1464, 0.5903, 0.8447], ["O", 0.4575, 0.2263, 0.6367], ["O", 0.1759, 0.8307, 0.7996], ["O", 0.201, 0.2452, 0.4747], ["O", 0.6984, 0.015, 0.5348], ["Y", 0.3193, 0.72, 0.8322], ["O", 0.4689, 0.8183, 0.7933], ["Mg", 0.1319, 0.9815, 0.8313], ["O", 0.281, 0.0687, 0.8108], ["O", 0.4932, 0.9678, 0.5882], ["Y", 0.1753, 0.165, 0.6791], ["Mg", 0.6406, 0.8714, 0.5637], ["Mg", 0.3409, 0.1666, 0.5925], ["Mg", 0.6191, 0.2224, 0.7734], ["Mg", 0.9449, 0.817, 0.5761], ["O", 0.7616, 0.2919, 0.801], ["O", 0.8725, 0.3781, 0.4378], ["O", 0.9582, 0.7941, 0.7382], ["O", 0.2029, 0.7472, 0.4706], ["O", 0.989, 0.3049, 0.8636], ["O", 0.6989, 0.8234, 0.8833], ["O", 0.7039, 0.7343, 0.4745], ["O", 0.2483, 0.5423, 0.5436], ["Mg", 0.1468, 0.6338, 0.5881], ["Mg", 0.0696, 0.0164, 0.6204], ["O", 0.5243, 0.022, 0.8794], ["O", 0.0402, 0.2194, 0.7262], ["O", 0.3104, 0.6776, 0.6199], ["Y", 0.9361, 0.5825, 0.6576], ["O", 0.7635, 0.5012, 0.6303], ["Y", 0.8472, 0.8916, 0.6633], ["Mg", 0.3278, 0.3726, 0.5354], ["Y", 0.1063, 0.1515, 0.5248], ["O", 0.8103, 0.0218, 0.7212], ["O", 0.9946, 0.2672, 0.9503], ["O", 0.2897, 0.96, 0.9621], ["O", 0.6361, 0.2407, 0.7103], ["Mg", 0.3822, 0.4088, 0.7815], ["Mg", 0.6449, 0.3459, 0.8478], ["Mg", 0.6052, 0.346, 0.5253], ["O", 0.0341, 0.9858, 0.6824], ["O", 0.7539, 0.0686, 0.6396], ["Mg", 0.7916, 0.4667, 0.791], ["O", 0.0653, 0.0166, 0.8903], ["O", 0.7613, 0.7127, 0.6802], ["O", 0.2516, 0.0066, 0.5308], ["O", 0.6872, 0.56, 0.7502], ["Mg", 0.7225, 0.0421, 0.4764], ["O", 0.1994, 0.3639, 0.6642], ["Mg", 0.539, 0.8492, 0.9077], ["Mg", 0.6438, 0.6064, 0.511], ["Y", 0.0226, 0.7067, 0.7999], ["O", 0.7956, 0.0401, 0.85], ["Mg", 0.3444, 0.7005, 0.9309], ["O", 0.3751, 0.8832, 0.4401], ["Mg", 0.6376, 0.0463, 0.7146], ["Y", 0.3183, 0.5243, 0.6725], ["O", 0.5644, 0.0507, 0.7705], ["O", 0.9395, 0.2783, 0.545], ["Mg", 0.0874, 0.4261, 0.8299], ["O", 0.877, 0.4113, 0.7], ["O", 0.4342, 0.5625, 0.8082], ["O", 0.7547, 0.4744, 0.5293], ["O", 0.0193, 0.5114, 0.4742]]}, "structure_after_r2scan": {"lattice_angstrom": [[10.88, 0.0, 0.0], [0.0, 10.88, 0.0], [0.0, 0.0, 31.875]], "sites_fractional": [["Si", 0.9771, 0.9776, 0.4294], ["Si", 0.2596, 0.278, 0.43], ["Si", 0.9782, 0.4834, 0.4246], ["Si", 0.2685, 0.7799, 0.4268], ["Si", 0.4774, 0.9796, 0.419], ["Si", 0.7651, 0.2689, 0.4255], ["Si", 0.4832, 0.471, 0.4305], ["Si", 0.7561, 0.7798, 0.4299], ["Si", 0.1244, 0.3792, 0.3837], ["Si", 0.3637, 0.1309, 0.3854], ["Si", 0.1187, 0.8741, 0.3844], ["Si", 0.3777, 0.6249, 0.3893], ["Si", 0.6198, 0.3729, 0.384], ["Si", 0.8788, 0.1259, 0.3855], ["Si", 0.6222, 0.8712, 0.3805], ["Si", 0.8704, 0.6353, 0.3875], ["Si", 0.0018, 0.2502, 0.3414], ["Si", 0.2448, 0.0018, 0.3418], ["Si", 0.9985, 0.7475, 0.3414], ["Si", 0.2527, 0.5047, 0.3426], ["Si", 0.4969, 0.2468, 0.3414], ["Si", 0.7514, 0.0018, 0.3414], ["Si", 0.4965, 0.7433, 0.3411], ["Si", 0.7483, 0.5031, 0.3429], ["Si", 0.125, 0.125, 0.2987], ["Si", 0.375, 0.375, 0.2987], ["Si", 0.125, 0.625, 0.2987], ["Si", 0.375, 0.875, 0.2987], ["Si", 0.625, 0.125, 0.2987], ["Si", 0.875, 0.375, 0.2987], ["Si", 0.625, 0.625, 0.2987], ["Si", 0.875, 0.875, 0.2987], ["Si", 0.0, 0.0, 0.256], ["Si", 0.25, 0.25, 0.256], ["Si", 0.0, 0.5, 0.256], ["Si", 0.25, 0.75, 0.256], ["Si", 0.5, 0.0, 0.256], ["Si", 0.75, 0.25, 0.256], ["Si", 0.5, 0.5, 0.256], ["Si", 0.75, 0.75, 0.256], ["Si", 0.125, 0.375, 0.2133], ["Si", 0.375, 0.125, 0.2133], ["Si", 0.125, 0.875, 0.2133], ["Si", 0.375, 0.625, 0.2133], ["Si", 0.625, 0.375, 0.2133], ["Si", 0.875, 0.125, 0.2133], ["Si", 0.625, 0.875, 0.2133], ["Si", 0.875, 0.625, 0.2133], ["Si", 0.0, 0.25, 0.1707], ["Si", 0.25, 0.0, 0.1707], ["Si", 0.0, 0.75, 0.1707], ["Si", 0.25, 0.5, 0.1707], ["Si", 0.5, 0.25, 0.1707], ["Si", 0.75, 0.0, 0.1707], ["Si", 0.5, 0.75, 0.1707], ["Si", 0.75, 0.5, 0.1707], ["Si", 0.125, 0.125, 0.128], ["Si", 0.375, 0.375, 0.128], ["Si", 0.125, 0.625, 0.128], ["Si", 0.375, 0.875, 0.128], ["Si", 0.625, 0.125, 0.128], ["Si", 0.875, 0.375, 0.128], ["Si", 0.625, 0.625, 0.128], ["Si", 0.875, 0.875, 0.128], ["Si", 0.9984, 0.0006, 0.0853], ["Si", 0.2492, 0.2518, 0.0853], ["Si", 0.0023, 0.4992, 0.0832], ["Si", 0.2506, 0.7484, 0.0849], ["Si", 0.5045, 0.9961, 0.0851], ["Si", 0.7515, 0.2484, 0.084], ["Si", 0.5023, 0.4976, 0.0867], ["Si", 0.7557, 0.747, 0.0845], ["Si", 0.1283, 0.3767, 0.0392], ["Si", 0.3759, 0.1218, 0.0451], ["Si", 0.126, 0.8764, 0.0435], ["Si", 0.3821, 0.6237, 0.0438], ["Si", 0.6264, 0.3768, 0.0428], ["Si", 0.8769, 0.1256, 0.0399], ["Si", 0.6333, 0.8743, 0.0418], ["Si", 0.882, 0.625, 0.0386], ["Si", 0.0267, 0.2258, 0.9978], ["Si", 0.2366, 0.0182, 0.0025], ["Si", 0.9895, 0.7749, 0.9974], ["Si", 0.2822, 0.4822, 0.9997], ["Si", 0.4817, 0.2605, 0.0039], ["Si", 0.7748, 0.9779, 0.9974], ["Si", 0.5299, 0.7256, 0.0027], ["Si", 0.7349, 0.5168, 0.9985], ["O", 0.682, 0.5192, 0.8424], ["O", 0.2508, 0.2479, 0.8926], ["O", 0.5436, 0.2125, 0.9608], ["Mg", 0.0962, 0.7805, 0.6952], ["Mg", 0.822, 0.4068, 0.5804], ["O", 0.4397, 0.2081, 0.5386], ["Y", 0.3593, 0.9461, 0.7542], ["O", 0.2665, 0.8421, 0.7022], ["O", 0.8414, 0.9077, 0.4425], ["Mg", 0.1364, 0.8751, 0.5116], ["O", 0.2052, 0.2601, 0.5705], ["O", 0.732, 0.2221, 0.4729], ["O", 0.1114, 0.5841, 0.6985], ["O", 0.4655, 0.781, 0.9616], ["O", 0.2194, 0.7776, 0.892], ["O", 0.4152, 0.4088, 0.7214], ["O", 0.9987, 0.7649, 0.637], ["Mg", 0.6181, 0.3627, 0.9357], ["Mg", 0.7573, 0.6802, 0.853], ["Y", 0.3824, 0.1533, 0.8538], ["Mg", 0.8658, 0.3328, 0.913], ["Mg", 0.8864, 0.3913, 0.4994], ["O", 0.3016, 0.1369, 0.7276], ["O", 0.7106, 0.2615, 0.8965], ["O", 0.556, 0.6966, 0.5585], ["O", 0.009, 0.4949, 0.6027], ["Mg", 0.3981, 0.5991, 0.5659], ["O", 0.3763, 0.3636, 0.9859], ["Y", 0.8617, 0.1866, 0.6856], ["Mg", 0.1596, 0.1701, 0.7745], ["Mg", 0.3329, 0.3773, 0.922], ["Mg", 0.7764, 0.7055, 0.7404], ["O", 0.491, 0.4, 0.896], ["Y", 0.8125, 0.1219, 0.5736], ["O", 0.9913, 0.1879, 0.6319], ["Mg", 0.1511, 0.9021, 0.9263], ["Mg", 0.4323, 0.2388, 0.6985], ["Y", 0.0539, 0.4104, 0.7317], ["Y", 0.6286, 0.9236, 0.8226], ["Y", 0.4459, 0.027, 0.5207], ["Y", 0.8572, 0.9162, 0.8979], ["O", 0.7706, 0.4487, 0.9543], ["Y", 0.3535, 0.8727, 0.6415], ["Mg", 0.0738, 0.6733, 0.8941], ["Y", 0.6416, 0.644, 0.6203], ["Mg", 0.5631, 0.0686, 0.6308], ["O", 0.977, 0.987, 0.5674], ["Mg", 0.1329, 0.6111, 0.5026], ["O", 0.8824, 0.8765, 0.9839], ["O", 0.5491, 0.4916, 0.4749], ["O", 0.4835, 0.281, 0.8132], ["O", 0.767, 0.8015, 0.5988], ["Mg", 0.56, 0.6489, 0.7852], ["O", 0.0476, 0.7503, 0.9509], ["O", 0.369, 0.3768, 0.4417], ["Mg", 0.0851, 0.3324, 0.6077], ["Mg", 0.9575, 0.9743, 0.7446], ["O", 0.2623, 0.5334, 0.9511], ["O", 0.1853, 0.35, 0.7849], ["O", 0.6853, 0.2778, 0.5825], ["Mg", 0.5101, 0.544, 0.8634], ["Y", 0.6504, 0.436, 0.6961], ["O", 0.9288, 0.7393, 0.8627], ["O", 0.4472, 0.6951, 0.8833], ["O", 0.0689, 0.7338, 0.5442], ["O", 0.5129, 0.5021, 0.6487], ["O", 0.9548, 0.5005, 0.7862], ["O", 0.0106, 0.0669, 0.795], ["O", 0.6291, 0.6202, 0.9861], ["Mg", 0.0839, 0.1901, 0.9013], ["Mg", 0.8786, 0.1695, 0.8262], ["O", 0.476, 0.4407, 0.5596], ["O", 0.7341, 0.0121, 0.9497], ["O", 0.7197, 0.7532, 0.7964], ["O", 0.5044, 0.9605, 0.6795], ["O", 0.2345, 0.0287, 0.6273], ["Mg", 0.6291, 0.1126, 0.9159], ["O", 0.5491, 0.0307, 0.46], ["O", 0.0393, 0.0027, 0.4747], ["O", 0.1319, 0.1208, 0.988], ["Mg", 0.5312, 0.3483, 0.6071], ["O", 0.1342, 0.5806, 0.8447], ["O", 0.4472, 0.2116, 0.6367], ["O", 0.164, 0.8203, 0.7986], ["O", 0.2002, 0.2463, 0.475], ["O", 0.6889, 0.008, 0.5342], ["Y", 0.3071, 0.7096, 0.8321], ["O", 0.4581, 0.8065, 0.7932], ["Mg", 0.1188, 0.9706, 0.8312], ["O", 0.2681, 0.0578, 0.811], ["O", 0.4843, 0.9589, 0.5882], ["Y", 0.1668, 0.1536, 0.6786], ["Mg", 0.6331, 0.8635, 0.5638], ["Mg", 0.3318, 0.1476, 0.5911], ["Mg", 0.6046, 0.2133, 0.7741], ["Mg", 0.9373, 0.8078, 0.5757], ["O", 0.748, 0.2822, 0.8013], ["O", 0.8709, 0.3763, 0.4361], ["O", 0.946, 0.7826, 0.7377], ["O", 0.2034, 0.7468, 0.471], ["O", 0.9763, 0.2945, 0.8632], ["O", 0.6875, 0.8143, 0.8837], ["O", 0.7017, 0.7355, 0.4735], ["O", 0.2427, 0.5336, 0.5423], ["Mg", 0.1416, 0.6221, 0.5871], ["Mg", 0.058, 0.0063, 0.6201], ["O", 0.515, 0.0143, 0.8793], ["O", 0.0317, 0.2091, 0.7256], ["O", 0.305, 0.6667, 0.6194], ["Y", 0.9276, 0.5745, 0.6573], ["O", 0.7581, 0.4944, 0.6295], ["Y", 0.8334, 0.8812, 0.6628], ["Mg", 0.3218, 0.3622, 0.5356], ["Y", 0.1022, 0.1487, 0.5243], ["O", 0.7965, 0.0099, 0.7206], ["O", 0.9867, 0.2626, 0.9504], ["O", 0.2824, 0.9573, 0.9599], ["O", 0.6221, 0.2303, 0.7109], ["Mg", 0.3685, 0.3989, 0.7821], ["Mg", 0.6318, 0.3371, 0.8484], ["Mg", 0.6026, 0.3476, 0.5254], ["O", 0.0184, 0.9807, 0.682], ["O", 0.7468, 0.0602, 0.6376], ["Mg", 0.7805, 0.4563, 0.7915], ["O", 0.0527, 0.0079, 0.8902], ["O", 0.7485, 0.7019, 0.6798], ["O", 0.2492, 0.0047, 0.5318], ["O", 0.6765, 0.5484, 0.75], ["Mg", 0.7201, 0.0378, 0.4762], ["O", 0.1899, 0.3534, 0.6642], ["Mg", 0.528, 0.8425, 0.9081], ["Mg", 0.6433, 0.6061, 0.5096], ["Y", 0.0103, 0.6961, 0.8], ["O", 0.7853, 0.0285, 0.8496], ["Mg", 0.3331, 0.6955, 0.9313], ["O", 0.3742, 0.8839, 0.4396], ["Mg", 0.624, 0.0358, 0.7162], ["Y", 0.309, 0.5128, 0.6727], ["O", 0.5507, 0.0411, 0.7718], ["O", 0.9349, 0.2723, 0.5438], ["Mg", 0.0756, 0.4155, 0.8299], ["O", 0.8675, 0.3991, 0.699], ["O", 0.4218, 0.5519, 0.8089], ["O", 0.7529, 0.473, 0.5284], ["O", 0.0161, 0.5093, 0.4733]]}, "definitions": "The barrier for holes is the channel's valence edge less the insulator's, and that for electrons is the insulator's conduction edge less the channel's. By our own rule, the glass's valence edge passes over one filled level for every 20 anions, which in oxides usually puts it 0.2 to 0.7 eV under the highest, and with nitrogen can put it further. Its conduction edge passes over up to as many empty levels that are spread over fewer than ten atoms.", "run_times": ["r²SCAN and HSE06 on the channel's crystal in our DFT code (8 atoms): 26 s on 16 vCPUs (Intel Xeon).", "melt, quench and vibrations of the glass with PET-MAD, 6 runs (116 atoms): 1,567 to 2,259 s each on 4 vCPUs (AMD EPYC).", "r²SCAN relaxation of the glass in our DFT code, 6 runs (116 atoms): 139 to 597 s each on 16 vCPUs (AMD EPYC, Intel Xeon).", "levels of the glass in our DFT code, once with HSE06 and twice with dielectric-dependent PBE0, 6 runs (116 atoms): 293 to 658 s each on 16 vCPUs (AMD EPYC, Intel Xeon).", "melt and quench of the insulator on the channel with PET-MAD, 10 runs (233 atoms): 1,091 to 3,109 s each on 16 vCPUs (AMD EPYC, Intel Xeon).", "r²SCAN relaxation of the stack in our DFT code, 10 runs (233 atoms): 112 to 345 s each on 16 vCPUs (AMD EPYC, Intel Xeon)."]}